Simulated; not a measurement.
{"formula": "CuIn3P2S2", "space_group": "P-4m2", "property": "lattice thermal conductivity", "of": {"temperature_K": 300}, "method": {"name": "the phonons' Boltzmann equation with three-phonon, four-phonon and isotope scattering, and wave-like tunnelling between branches, on forces from r²SCAN", "program": "The DFT code, phono3py 4.13 and FourPhonon 1.3, with our own scripts for the force constants", "known_error": "In our test of r²SCAN near 300 K on 44 crystals that are bonded in three dimensions, it lay typically 13% above single crystals' measured values and 50% above polycrystals', and one in ten was off by a factor of 2."}, "notes": ["The crystal is taken as perfectly ordered, and any mixing of its elements on one kind of site, as in a solid solution, would usually lower the conductivity, and greatly if their masses differ widely.", "The conductivity is a mean over directions, for the perfect lattice as it is at 0 K, whether or not that survives to this temperature.", "The force constants were fitted to the forces in 140 randomly displaced supercells, without the long-range forces of Born charges, for which the crystal's gap in r²SCAN is too narrow.", "The strongest bonds set the cubic forces' share, which says little of a loosely held atom.", "The carriers' medians are weighted by the heat that each mode carries, and that of the free path needn't be the product of the other two. These medians follow whichever modes still carry the heat, so more scattering can raise them.", "Branches are counted from the lowest at each wavevector.", "The phonons' mesh has 1,445 wavevectors, and a listed mode's share of the heat is that of all its equivalent wavevectors together. The modes nearest Γ also stand for the longer waves that the mesh misses, so their shares, and those of the lowest frequencies, depend on the mesh. The four-phonon rates are sampled at random, so the lifetime and share of a mode that is scattered mostly that way can be far off.", "Tunnelling between branches is in the conductivity, and is left out of the shares of the heat and of the medians.", "The grains' walls are taken to scatter every phonon. The values by axis within one grain have the bulk crystal's tunnelling.", "An element's sites are numbered in the order in which the structure lists them.", "Wavevectors q are in the reciprocal axes of the conventional cell.", "The remaining notes are on the crystal's structure and ground state.", "r²SCAN puts Cu's and Ag's filled d levels too high, so such a compound's gap is typically 0.6 to 1.1 eV too narrow, and can close."], "structure": {"cell": {"a": 4.082, "c": 11.261}, "sites": [["Cu", "1a", 0, 0, 0], ["In", "1d", 0, 0, 0.5], ["In", "2f", 0.5, 0.5, 0.2325], ["P", "2g", 0, 0.5, 0.3658], ["S", "2g", 0, 0.5, 0.8981]], "relaxed_in": "r²SCAN", "starting_structure": "a calculated one, made by putting other elements into a structure from the Materials Project or the Crystallography Open Database and relaxing it with the learned potential PET-OMat"}, "values": {"conductivity_W_per_m_K": 8.0, "conductivity_by_axis_W_per_m_K": {"a": 8.7, "b": 8.7, "c": 6.5}, "isotopically_pure_conductivity_W_per_m_K": 8.0, "conductivity_in_100_nm_grains_W_per_m_K": 3.7, "conductivity_by_axis_within_one_100_nm_grain_W_per_m_K": {"a": 4.3, "b": 4.3, "c": 2.4}, "frequency_below_which_heat_is_carried_in_100_nm_grains_cm-1": {"50%": 55, "90%": 102}, "percent_of_heat_by_the_lowest_three_branches_in_100_nm_grains": 55, "lattice_thermal_diffusivity_mm2_per_s": 5.0, "isochoric_heat_capacity_MJ_per_m3_K": 1.61, "heat_carriers": {"median_free_path_nm": 150, "median_speed_km_per_s": 2.4, "median_lifetime_ps": 70, "percent_of_heat_capacity_that_carries_half_the_heat": 0.65}, "frequency_below_which_heat_is_carried_cm-1": {"50%": 37, "90%": 87}, "percent_of_heat_by_frequency_cm-1": {"0 to 20": 18, "20 to 40": 39, "40 to 60": 20, "60 to 80": 11, "80 to 100": 7, "100 to 120": 3, "over 120": 3}, "percent_of_heat_by_branch": {"1": 28, "2": 28, "3": 20, "4": 4, "5": 2, "6": 2, "7 to 24": 17}, "modes_that_carry_the_most_heat": [{"branch": 3, "at": "q = (1/17, 0, 1/5)", "equivalent_wavevectors": 8, "frequency_cm-1": 37, "speed_km_per_s": 4.8, "lifetime_ps": 72, "percent_of_heat": 4.2}, {"branch": 2, "at": "q = (1/17, 0, 0)", "equivalent_wavevectors": 4, "frequency_cm-1": 14, "speed_km_per_s": 2.8, "lifetime_ps": 360, "percent_of_heat": 3.7}, {"branch": 3, "at": "q = (1/17, 0, 0)", "equivalent_wavevectors": 4, "frequency_cm-1": 24, "speed_km_per_s": 4.9, "lifetime_ps": 120, "percent_of_heat": 3.7}, {"branch": 2, "at": "q = (1/17, 0, 1/5)", "equivalent_wavevectors": 8, "frequency_cm-1": 19, "speed_km_per_s": 2.4, "lifetime_ps": 230, "percent_of_heat": 3.4}, {"branch": 1, "at": "q = (1/17, 0, 0)", "equivalent_wavevectors": 4, "frequency_cm-1": 9, "speed_km_per_s": 1.9, "lifetime_ps": 580, "percent_of_heat": 2.8}, {"branch": 3, "at": "q = (0, 0, 1/5)", "equivalent_wavevectors": 2, "frequency_cm-1": 25, "speed_km_per_s": 4.2, "lifetime_ps": 170, "percent_of_heat": 2.6}, {"branch": 3, "at": "q = (1/17, 1/17, 0)", "equivalent_wavevectors": 4, "frequency_cm-1": 31, "speed_km_per_s": 4.5, "lifetime_ps": 110, "percent_of_heat": 2.5}, {"branch": 2, "at": "q = (2/17, 1/17, 1/5)", "equivalent_wavevectors": 16, "frequency_cm-1": 32, "speed_km_per_s": 2.7, "lifetime_ps": 83, "percent_of_heat": 2.2}], "heat_capacity_weighted_anharmonic_linewidth_percent_of_frequency": 1.7, "cubic_forces_at_classical_thermal_displacements_percent_of_harmonic": 20, "four_phonon_percent_of_heat_carrying_phonons_scattering": 19, "tunnelling_percent_of_conductivity": 1}, "ground_state": {"method": "r²SCAN", "program": "dft", "energy_above_hull_meV_per_atom": 15, "magnetic_order": "none"}, "notes_on_the_results": {"notes": ["The conductivity would be 27% higher without four-phonon scattering, and unchanged in the relaxation-time approximation.", "Our own correction for the longest sound waves, which phono3py's mesh samples poorly, gives 13% of the conductivity.", "By the fitted force constants, the lowest optical mode at Γ is 55 cm⁻¹, moving the atoms mostly perpendicular to c, with 58% of its kinetic energy on In (56% on In2) and 26% on Cu; and the lowest mode of the waves that double the cell, at Z, is 36 cm⁻¹, moving the atoms mostly perpendicular to c, with 81% of its kinetic energy on In (45% on In2 and 36% on In1) and 16% on P. Under 40 cm⁻¹ the fit can be off by tens of cm⁻¹, and can hide a weak instability.", "A separate calculation of its harmonic spectrum, by frozen waves, found no imaginary mode at its own wavevectors."]}, "run_times": {"this_property": ["Drawing of randomly displaced supercells: 1 s on 4 vCPUs (AMD EPYC).", "r²SCAN single point, 144 runs: from 8 s (24 atoms, 24 k-points) to 41 s (40 atoms, 48 k-points) on 16 vCPUs, summing to 46 min.", "phono3py and FourPhonon, phonon Boltzmann transport with three-phonon scattering and randomly sampled four-phonon processes, after a fit of force constants to given forces (8 atoms, 1,445 three-phonon q-points): 3.4 min on 16 vCPUs (AMD EPYC).", "Together these used 13 vCPU-hours."]}}